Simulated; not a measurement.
{"formula": "Rb2NaAmCl6", "space_group": "C2/m", "property": "band gap", "method": {"name": "HSE06, without phonons or spin–orbit coupling", "program": "our DFT code", "known_error": "We have no test on such magnets, and in our tests on four magnetic dioxides of actinides HSE06 missed the measured gap by 0.3 eV on average."}, "notes": ["Whether the gap is direct is judged in the zone of the magnetic cell, which is twice as large as the crystal's primitive cell and folds its bands.", "With americium this gap may depend on the code: in our one test, of its diiodide, VASP's was 0.4 eV narrower than our DFT code's.", "Spin–orbit coupling, which is left out, splits a partly filled f shell, and may change this gap markedly.", "The remaining notes are on the crystal's structure and ground state.", "Nearly all the compounds of Am from which the hull is built are copies of like elements' compounds, so a missing competing phase is likelier than usual.", "A partly filled 5f shell has several states in r²SCAN, and a calculation can end in one that is up to 0.1 eV per atom above the lowest, with another gap and another ranking of the magnetic orders. An order of the 5f electrons can distort a crystal far more here than it really does: in our tests it strained a cubic one by 3.5%. In our tests against measurement, r²SCAN bound trivalent americium too weakly, by about 0.8 eV for each Am atom, and tetravalent by 0.4. So it can make americium divalent where it really isn't.", "The ground state's moments on americium are the spins alone, without the orbital moments that spin–orbit coupling brings. In trivalent americium, the usual kind, the orbital moment cancels the spin, so americium may really have no moment.", "r²SCAN puts the filled 5f levels of americium too high and the empty ones too low, so the real gap may be much wider than r²SCAN's, as it was by 1.5 to 2 eV in our tests of three dioxides.", "r²SCAN+rVV10 can choose the wrong magnetic order, or give one to a crystal that really has none."], "caution": "The crystal's structure or ground state is in some doubt; see the notes after the results.", "structure": {"cell": {"a": 13.027, "b": 7.371, "c": 7.691, "beta": 126.04}, "sites": [["Rb", "4i", 0.2537, 0, 0.7614], ["Na", "2a", 0, 0, 0], ["Am", "2d", 0, 0.5, 0.5], ["Cl", "4i", 0.2501, 0, 0.3355], ["Cl", "8j", 0.0469, 0.2511, 0.7942]], "relaxed_in": "r²SCAN+rVV10", "starting_structure": "a guess, made by putting other elements into another crystal's structure, with its cell estimated from like compounds, by learned potentials and a fit to DFT's volumes"}, "values": {"band_gap_eV": 3.1, "gap_type": "indirect", "least_direct_gap_eV": 3.16, "band_gap_with_spin_orbit_eV": null}, "ground_state": {"method": "r²SCAN+rVV10", "program": "our DFT code", "energy_above_hull_meV_per_atom": 38, "band_gap_eV": 0.63, "band_gap_with_spin_orbit_eV": 0.49, "magnetic_order": "antiferromagnetic", "kind_of_order_is_decided_in_this_method": false}, "notes_on_the_results": {"notes": ["HSE06 with spin–orbit coupling isn't set up here for magnets. The change that the coupling makes in r²SCAN+rVV10 would leave a gap of 2.96 eV, but what it does to this partly filled shell there needn't hold in HSE06.", "The remaining notes are on the crystal's structure and ground state.", "The crystal's relaxation began in space group Fm-3m with 10 atoms in the primitive cell, and didn't keep that symmetry.", "The magnetic order is undecided, since a start with parallel spins from this structure ends lower.", "Against the structure on which the magnetic orders were first compared, the lowest one's relaxation strains the crystal by up to 3.0% and shifts atoms by up to 0.61 Å.", "Relaxed from the crystal's structure, a start with parallel spins ends as low or lower, so the magnetic order is in doubt."]}, "run_times": {"this_property": ["Our DFT code, HSE06 single point with band energies (20 atoms, 15 k-points, bands at 6 k-points, spin-polarised): 15 min on 16 vCPUs (Intel Xeon).", "Our DFT code, HSE06 single point with band energies (20 atoms, 15 k-points, bands at 6 k-points, spin-polarised): 11 min on 32 vCPUs (Intel Xeon).", "Our DFT code, PBEsol+U single point, 2 runs (20 atoms, 4 k-points, spin-polarised): 21 to 25 s each on 4 vCPUs (Intel Xeon).", "Our DFT code, PBEsol+U search for the lowest filling of the orbitals (20 atoms, 4 k-points, spin-polarised, light settings): 3.4 min on 4 vCPUs (Intel Xeon).", "Together these used 10 vCPU-hours."]}}